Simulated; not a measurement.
{"formula": "BiAlTeO6", "space_group": "P-31c", "property": "lattice thermal conductivity", "of": {"temperature_K": 300}, "method": {"name": "the phonons' Boltzmann equation with three-phonon, four-phonon and isotope scattering, and wave-like tunnelling between branches, on forces from r²SCAN", "program": "The DFT code, phono3py 4.13 and FourPhonon 1.3, with our own scripts for the force constants", "known_error": "In our test of r²SCAN near 300 K on 44 crystals that are bonded in three dimensions, it lay typically 13% above single crystals' measured values and 50% above polycrystals', and one in ten was off by a factor of 2."}, "notes": ["The crystal is taken as perfectly ordered, and any mixing of its elements on one kind of site, as in a solid solution, would usually lower the conductivity, and greatly if their masses differ widely.", "The conductivity is a mean over directions, for the perfect lattice as it is at 0 K, whether or not that survives to this temperature.", "The force constants were fitted to the forces in 78 randomly displaced supercells, with Born charges found by perturbation theory with r²SCAN.", "The strongest bonds set the cubic forces' share, which says little of a loosely held atom.", "The carriers' medians are weighted by the heat that each mode carries, and that of the free path needn't be the product of the other two. These medians follow whichever modes still carry the heat, so more scattering can raise them.", "Branches are counted from the lowest at each wavevector.", "The phonons' mesh has 405 wavevectors, and a listed mode's share of the heat is that of all its equivalent wavevectors together. The modes nearest Γ also stand for the longer waves that the mesh misses, so their shares, and those of the lowest frequencies, depend on the mesh.", "Tunnelling between branches is in the conductivity, and is left out of the shares of the heat and of the medians.", "Wavevectors q are in the reciprocal axes of the conventional cell.", "The vibrations are calculated without spin–orbit coupling, which can shift them with such heavy atoms.", "The remaining notes are on the crystal's structure and ground state.", "With spin–orbit coupling a gap in r²SCAN is usually too narrow, so it needn't be nearer the real one than the gap without."], "structure": {"cell": {"a": 5.078, "c": 10.037}, "sites": [["Bi", "2b", 0, 0, 0], ["Al", "2c", "1/3", "2/3", 0.25], ["Te", "2d", "2/3", "1/3", 0.25], ["O", "12i", 0.0024, 0.3749, 0.1447]], "relaxed_in": "r²SCAN", "starting_structure": "a calculated one from the Alexandria database"}, "values": {"conductivity_W_per_m_K": 6.5, "conductivity_by_axis_W_per_m_K": {"a": 7.2, "b": 7.2, "c": 5.0}, "isotopically_pure_conductivity_W_per_m_K": 6.5, "conductivity_in_100_nm_grains_W_per_m_K": 4.7, "conductivity_by_axis_within_one_100_nm_grain_W_per_m_K": {"a": 5.2, "b": 5.2, "c": 3.5}, "frequency_below_which_heat_is_carried_in_100_nm_grains_cm-1": {"50%": 98, "90%": 347}, "percent_of_heat_by_the_lowest_three_branches_in_100_nm_grains": 39, "lattice_thermal_diffusivity_mm2_per_s": 2.7, "isochoric_heat_capacity_MJ_per_m3_K": 2.42, "heat_carriers": {"median_free_path_nm": 22, "median_speed_km_per_s": 2.4, "median_lifetime_ps": 11, "percent_of_heat_capacity_that_carries_half_the_heat": 1.7}, "frequency_below_which_heat_is_carried_cm-1": {"50%": 65, "90%": 301}, "percent_of_heat_by_frequency_cm-1": {"0 to 50": 27, "50 to 100": 37, "100 to 150": 13, "150 to 200": 7, "200 to 250": 4, "250 to 300": 2, "300 to 350": 3, "350 to 400": 2, "400 to 450": 1, "over 450": 4}, "percent_of_heat_by_branch": {"1": 18, "2": 18, "3": 17, "4": 2, "5": 7, "6": 2, "7 to 54": 36}, "modes_that_carry_the_most_heat": [{"branch": 3, "at": "q = (1/9, 0, 0)", "equivalent_wavevectors": 6, "frequency_cm-1": 54, "speed_km_per_s": 5.9, "lifetime_ps": 26, "percent_of_heat": 7.8}, {"branch": 2, "at": "q = (1/9, 0, 1/5)", "equivalent_wavevectors": 12, "frequency_cm-1": 35, "speed_km_per_s": 3.5, "lifetime_ps": 33, "percent_of_heat": 5.6}, {"branch": 1, "at": "q = (1/9, 0, 1/5)", "equivalent_wavevectors": 12, "frequency_cm-1": 33, "speed_km_per_s": 2.8, "lifetime_ps": 47, "percent_of_heat": 5.1}, {"branch": 3, "at": "q = (1/9, 0, 1/5)", "equivalent_wavevectors": 12, "frequency_cm-1": 63, "speed_km_per_s": 5.2, "lifetime_ps": 13, "percent_of_heat": 5.1}, {"branch": 2, "at": "q = (1/9, 0, 0)", "equivalent_wavevectors": 6, "frequency_cm-1": 33, "speed_km_per_s": 3.6, "lifetime_ps": 30, "percent_of_heat": 3.3}, {"branch": 1, "at": "q = (1/9, 0, 0)", "equivalent_wavevectors": 6, "frequency_cm-1": 23, "speed_km_per_s": 2.5, "lifetime_ps": 53, "percent_of_heat": 2.7}, {"branch": 3, "at": "q = (0, 0, 1/5)", "equivalent_wavevectors": 2, "frequency_cm-1": 35, "speed_km_per_s": 5.1, "lifetime_ps": 36, "percent_of_heat": 2.3}, {"branch": 1, "at": "q = (1/9, 0, 2/5)", "equivalent_wavevectors": 12, "frequency_cm-1": 44, "speed_km_per_s": 2.4, "lifetime_ps": 27, "percent_of_heat": 1.8}], "heat_capacity_weighted_anharmonic_linewidth_percent_of_frequency": 1.2, "cubic_forces_at_classical_thermal_displacements_percent_of_harmonic": 12, "four_phonon_percent_of_heat_carrying_phonons_scattering": 6, "tunnelling_percent_of_conductivity": 6}, "ground_state": {"method": "r²SCAN", "program": "dft", "energy_above_hull_meV_per_atom": 0, "magnetic_order": "none"}, "notes_on_the_results": {"notes": ["The conductivity would be 7% higher without four-phonon scattering, and 1% lower in the relaxation-time approximation.", "Our own correction for the longest sound waves, which phono3py's mesh samples poorly, gives 13% of the conductivity.", "The grains' walls are taken to scatter every phonon. The conductivity in grains includes 0.37 W/(m K) of tunnelling, which was calculated again with the walls' scattering added to the modes' widths. The values by axis within one grain include tunnelling.", "Tunnelling isn't calculated again for the mean values without four-phonon scattering and with one isotope of each element, but is held at 0.37 W/(m K).", "By the fitted force constants, the lowest optical mode at Γ is 77 cm⁻¹, moving the atoms mostly perpendicular to c, with 99% of its kinetic energy on Bi; and the lowest mode of the waves that double the cell, at A, is 51 cm⁻¹, moving the atoms mostly perpendicular to c, with 60% of its kinetic energy on Bi, 21% on Te and 15% on O. A mode can be low because its atoms are heavy, so these shares needn't show which atom is held most loosely.", "A separate calculation of its harmonic spectrum, by frozen waves, found no imaginary mode at its own wavevectors.", "The remaining notes are on the crystal's structure and ground state.", "Without spin–orbit coupling, a wide gap in r²SCAN of an oxide of Bi is typically within about 10% of the measured edge of absorption."]}, "run_times": {"this_property": ["Drawing of randomly displaced supercells: 2 s on 4 vCPUs (Intel Xeon).", "r²SCAN single point, 76 runs: from 6 s (72 atoms, 6 k-points) to 24 s (90 atoms, 2×2×2 k-mesh) on 16 vCPUs, summing to 16 min.", "r²SCAN single point, 6 runs (54 atoms, 6 k-points): 18 to 21 s each on 4 vCPUs (AMD EPYC), summing to 2.0 min.", "r²SCAN DFPT permittivity and Born charges with their ground state (18 atoms, 48 k-points, further k-points of its own for the field's response): 16 s on 16 vCPUs (AMD EPYC).", "phono3py and FourPhonon, phonon Boltzmann transport with three-phonon scattering and randomly sampled four-phonon processes, after a fit of force constants to given forces (18 atoms, 405 three-phonon q-points): 3.5 min on 16 vCPUs (AMD EPYC).", "Together these used 5.3 vCPU-hours."]}}